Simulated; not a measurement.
{"formula": "CdCON2H4Cl2", "space_group": "P-1", "property": "point defect", "of": {"defect": "Cl vacancy", "site": ["Cl", "2i", 0.2933, 0.5015, 0.6816]}, "method": {"name": "DD-RSH-CAM supercell at one k-point, with the atoms held where r²SCAN+rVV10 left them after a search in PBEsol, and corrected for its size", "program": "VASP 6.6.1, with our DFT code for the band gap and the permittivities, and pydefect 0.10.1 for the correction", "known_error": "Seven anion vacancies' levels were 0.2 eV from measured ones on average."}, "notes": ["In our tests on nine oxides of Zn, Cd or main-group metals, DD-RSH-CAM's gap was always wider than the measured one, by 0.7 eV on average. So this gap may be too wide, and levels may lie nearer one edge or both than is given.", "The remaining notes are on the crystal's structure and ground state.", "The gap in r²SCAN+rVV10 is typically 20 to 30% too narrow, by our tests."], "values": {"host_band_gap_eV": 7.36, "stable_charges": [1, -1], "transition_levels": [{"charges": "+1/-1", "above_valence_band_eV": 4.7, "below_conduction_band_eV": 2.66}]}, "structure": {"cell": {"a": 3.739, "b": 8.072, "c": 9.648, "alpha": 76.63, "beta": 85.81, "gamma": 83.45}, "sites": [["Cd", "2i", 0.2633, 0.3823, 0.1828], ["C", "2i", 0.3221, 0.9713, 0.3135], ["O", "2i", 0.2145, 0.1228, 0.3245], ["N", "2i", 0.2288, 0.8386, 0.4151], ["N", "2i", 0.4802, 0.0613, 0.8011], ["H", "2i", 0.0828, 0.8579, 0.5041], ["H", "2i", 0.3343, 0.7182, 0.4134], ["H", "2i", 0.3727, 0.182, 0.801], ["H", "2i", 0.3698, 0.964, 0.8697], ["Cl", "2i", 0.19, 0.695, 0.9894], ["Cl", "2i", 0.2933, 0.5015, 0.6816]], "relaxed_in": "r²SCAN+rVV10", "starting_structure": "a measured one from the Crystallography Open Database"}, "ground_state": {"method": "r²SCAN+rVV10", "program": "our DFT code", "energy_above_hull_meV_per_atom": 11, "magnetic_order": "none"}, "notes_on_the_results": {"notes": ["Charges from +1 to −1 were calculated, in a supercell of 88 atoms whose images lie 10.4 Å apart. There, at one mean-value k-point, away from Γ, VASP relaxed eight defect structures with PBEsol, and then, with r²SCAN+rVV10, the best at each charge that the defect held. A relaxation stops, often at its first step in the second functional, once it is predicted to gain under 4 meV more in the first or 8 meV in the second, and that gain is counted. One that runs out of steps may have up to 50 meV left. The size correction (after Kumagai and Oba) uses a static permittivity of 4.6 to 6.9 by axis. Of two sites it is on the one that is lowest at a charge of +1, by 0.03 eV in PBEsol. Its other charges were started only there, and on another site its levels may differ.", "VASP then ran DD-RSH-CAM on three of the defect's structures and on the perfect cell, with the atoms held. Those are the states that were stable in r²SCAN or might become so, and the hybrid hasn't tested any other charge. The valence-band top is the perfect cell's highest level, moved by r²SCAN's step from its k-point to the true top, and the gap of 7.4 eV is DD-RSH-CAM's by our DFT code. DD-RSH-CAM's share of exact exchange falls from 100% at short range to 35% at long range, which is the inverse of the crystal's electronic permittivity, and is half way between at 0.4 Å.", "As the Fermi level rises through the gap, the defect's charge goes from +1 to −1. (+1/−1) lies 4.70 eV above the valence-band top and 2.66 eV below the conduction-band bottom. It takes more than one electron at once (negative U), and there the charge 0 lies 0.25 eV higher.", "Counting from the valence-band top, the study from r²SCAN+rVV10's energies, in HSE06's gap of 5.3 eV, has (+1/−1) at 3.17 eV. That puts (+1/−1) 2.09 eV below HSE06's conduction-band bottom.", "At a charge of +1, its 3 nearest H (at first 2.43 to 2.77 Å away) move about 0.05 Å outwards, and its 2 nearest Cd (at first 2.57 Å away) move about 0.35 Å outwards. At a charge of −1, its 3 nearest H (at first 2.43 to 2.77 Å away) move about 0.05 Å outwards, and its 2 nearest Cd (at first 2.57 Å away) move about 0.8 Å inwards."]}, "run_times": {"this_property": ["Our DFT code, r²SCAN DFPT permittivity and Born charges with their ground state (22 atoms, 36 k-points, further k-points of its own for the field's response): 31 s on 16 vCPUs (AMD EPYC).", "Our DFT code, RPA@r²SCAN dielectric matrix at one q-point with its ground state (22 atoms, 3 k-points, 1,173 empty bands, 150 eV screening cutoff): 42 s on 16 vCPUs (Intel Xeon).", "Our DFT code, DD-RSH-CAM single point (22 atoms, 20 k-points): 80 s on 16 vCPUs (Intel Xeon).", "Our DFT code, DD-RSH-CAM's screened stand-in single point with band energies (22 atoms, 20 k-points, bands at 2 k-points): 98 s on 16 vCPUs (AMD EPYC).", "Our DFT code, r²SCAN single point (22 atoms, 36 k-points): 17 s on 4 vCPUs (AMD EPYC).", "Our DFT code, r²SCAN single point (22 atoms, 144 k-points): 12 s on 16 vCPUs (AMD EPYC).", "Our DFT code, r²SCAN single point with band energies, 2 runs (22 atoms, 36 k-points): 7 s (bands at 29 k-points) and 14 s (bands at 131 k-points) on 16 vCPUs (AMD EPYC).", "Our DFT code, HSE06 single point with band energies (22 atoms, 20 k-points, bands at 2 k-points): 46 s on 16 vCPUs (AMD EPYC).", "Our DFT code, r²SCAN single point with band energies (22 atoms, 96 k-points, bands at 4 k-points): 9 s on 16 vCPUs (AMD EPYC).", "Our DFT code, r²SCAN DFPT Γ-point phonons, permittivity and Born charges with their ground state (22 atoms, 36 k-points, further k-points of its own for the field's response): 41 s on 16 vCPUs (AMD EPYC).", "pydefect, finite-size charge corrections, 9 runs: 2 to 4 s each on 4 vCPUs, summing to 24 s.", "Its runs, timed or not, include those on the perfect crystal, and the semilocal search for the defect's structures."]}}